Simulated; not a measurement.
{"material": "P4₂/mnm RuO₂(100) on I4/mmm In(001)", "family": "joints between two conductors", "design": {"substrate": "In", "film": "RuO2", "fit": 1}, "method": "One abrupt interface between two stoichiometric slabs in vacuum, at 0 K, with the film strained to the substrate. Each crystal was relaxed beforehand in r²SCAN+rVV10 in VASP. The learned potential PET-MAD ranked its faces and endings, and with D3 chose the arrangement, and but for a ferromagnet set the film's thinning and inner displacements and each slab's far face, which DFT holds as they are. r²SCAN+rVV10 in our DFT code (PAW, 480 eV, dipole correction) relaxed up to 6 Å on each side of the interface, and the same atoms of each slab alone, for up to three pairs of endings. The values are those of the pair with the highest work of separation less what its two cuts cost in the potential.", "check_against_measurements": {"summary": "The works were compared with published values for 30 pairs. The 6 pairs of solid elements, whose values rest on estimated surface energies, were 0.27 J/m² off (root mean square), but the 24 of a metal on a carbide, nitride or boride, mostly measured as liquid drops and then raised by 28% (the median by which the solid metals' calculated surface energies exceed their liquids' measured surface tensions), were 1.3 J/m² too high on average, and their differences hardly beat predicting none (1.15 against 1.26 J/m²). The work functions of 41 faces, nearly all of elements, were 0.31 eV off, and 0.11 eV too low on average. Works between other compounds, and the distance, are unchecked. About a fifth of the library was added after this comparison: most of its magnets, ordered alloys and semimetals, every crystal of over 24 atoms, and those with Pr, Nd or a noble gas.", "properties": {"work of separation": {"bar": "missed, with an error in a change of 1.18 J/m², against a bar of 0.45 and 1.44 for predicting no change", "least_change_taken_as_resolved": "1.45 J/m²"}, "contact potential": {"bar": "missed, with an error in a change of 0.41 eV, against a bar of 0.30 and 0.82 for predicting no change", "least_change_taken_as_resolved": "0.45 eV"}}}, "warnings": ["Nothing tests whether the two crystals would react, or whether this interface could be grown. Other faces, endings or oxygen contents can give very different values."], "caution": "Some of these results are doubtful; see the notes after them.", "substrate": {"formula": "In", "space_group": "I4/mmm", "face": "(001)", "cells_in_the_ending": 1, "outer_planes_before_relaxing": "In, In at 2.4 Å", "bare_work_function_eV": 4.12}, "film": {"formula": "RuO2", "space_group": "P4_2/mnm", "face": "(100)", "cells_in_the_ending": 1, "outer_planes_before_relaxing": "O, Ru at 0.9 Å, O at 1.7 Å, O at 2.2 Å", "bare_work_function_eV": 5.77}, "fit": "3 cells of RuO₂(100) on 4 of In(001), with [010] along [110], in 43.7 Å² and 74 atoms; the film is strained by +4.7% and +0.2% in the plane and −3.9% along its normal", "values": {"work_of_separation_J_per_m2": 1.74, "shortest_distance_across_A": 2.06, "contact_potential_eV": 1.65}, "standard_errors": {}, "definitions": {"work_of_separation_J_per_m2": "The energy to part the interface into two relaxed slabs, with the film still strained.", "shortest_distance_across_A": "The shortest distance between an atom of the substrate and one of the film.", "contact_potential_eV": "The film's work function less the substrate's, on the bare faces that join."}, "search": ["the learned potential PET-MAD, with D3's dispersion, relaxed 32 placings, and has a work of separation of 1.72 J/m² for this one", "RuO₂ ends, before relaxing and in one cell of its face, in O, Ru at 0.9 Å, O at 1.7 Å, O at 2.2 Å"], "other_endings": [], "bonding": "shortest distance across 2.06 Å (O–In, the film's atom first); contacts within 1.17 times their covalent radii and 0.7 Å of both atoms' shortest: O–In 11.4 per nm² at 2.06–2.19 Å, Ru–In 9.1 per nm² at 2.64–2.84 Å", "structure": {"cell_A": [[3.307, 3.307, 0.0], [-6.614, 6.614, 0.0], [0.0, 0.0, 38.4]], "symbols": "In In In In In In In In In In In In In In In In In In In In O Ru O O Ru O O Ru O O Ru O O Ru O O Ru O O Ru O O Ru O O Ru O O Ru O O Ru O O Ru O O Ru O O Ru O O Ru O O Ru O O Ru O O Ru O", "substrate_atoms": 20, "positions_from_the_learned_potential_A": [[0.0, 6.61, 7.47], [-1.65, 4.96, 9.82], [-3.31, 3.31, 12.18], [-1.65, 4.96, 14.46], [-0.78, 5.86, 17.69], [-3.31, 6.61, 7.47], [-1.65, 8.26, 9.82], [-3.31, 6.61, 12.18], [-4.94, 4.97, 14.52], [-3.42, 6.61, 16.58], [-3.31, 9.92, 7.47], [-4.96, 8.26, 9.82], [-6.61, 6.61, 12.18], [1.7, 1.72, 14.52], [2.86, 2.88, 17.81], [0.0, 3.31, 7.47], [1.65, 4.96, 9.82], [0.0, 3.31, 12.18], [-1.64, 1.69, 14.53], [-0.01, 3.22, 16.59], [2.45, 2.46, 30.93], [1.72, 3.94, 29.98], [0.21, 0.22, 29.14], [0.73, 2.95, 28.73], [1.23, 1.24, 27.83], [-0.48, 1.74, 26.95], [2.28, 2.28, 26.56], [1.78, 3.99, 25.68], [0.18, 0.2, 24.8], [0.74, 2.96, 24.41], [1.23, 1.25, 23.54], [-0.47, 1.75, 22.65], [2.28, 2.29, 22.26], [1.79, 4.01, 21.39], [0.16, 0.17, 20.43], [0.75, 3.01, 20.09], [1.3, 1.32, 19.3], [-0.39, 1.71, 18.17], [0.24, 4.66, 30.93], [-0.48, 6.14, 29.98], [-1.99, 2.43, 29.14], [-1.48, 5.15, 28.73], [-0.97, 3.45, 27.83], [-2.69, 3.94, 26.95], [0.07, 4.49, 26.56], [-0.42, 6.2, 25.68], [-2.02, 2.41, 24.8], [-1.47, 5.16, 24.41], [-0.97, 3.45, 23.54], [-2.68, 3.95, 22.65], [0.08, 4.5, 22.27], [-0.42, 6.21, 21.39], [-2.05, 2.37, 20.47], [-1.47, 5.16, 20.09], [-0.97, 3.44, 19.24], [-2.69, 3.94, 18.28], [-1.96, 6.87, 30.93], [-2.69, 8.35, 29.98], [-4.2, 4.63, 29.14], [-3.68, 7.36, 28.73], [-3.18, 5.65, 27.83], [-4.89, 6.15, 26.95], [-2.13, 6.69, 26.56], [-2.63, 8.4, 25.68], [-4.23, 4.61, 24.8], [-3.67, 7.37, 24.41], [-3.18, 5.66, 23.54], [-4.88, 6.16, 22.65], [-2.13, 6.7, 22.27], [-2.61, 8.42, 21.39], [-4.25, 4.58, 20.47], [-3.62, 7.38, 20.09], [-3.19, 5.66, 19.24], [-4.92, 6.23, 18.17]], "relaxed_positions_A": [[0.0, 6.61, 7.47], [-1.65, 4.96, 9.82], [-3.31, 3.31, 12.18], [-1.69, 4.93, 14.51], [-0.79, 5.84, 17.8], [-3.31, 6.61, 7.47], [-1.65, 8.26, 9.82], [-3.31, 6.61, 12.18], [-4.93, 4.95, 14.5], [-3.43, 6.61, 16.59], [-3.31, 9.92, 7.47], [-4.96, 8.26, 9.82], [-6.61, 6.61, 12.18], [1.68, 1.69, 14.51], [2.86, 2.87, 17.84], [0.0, 3.31, 7.47], [1.65, 4.96, 9.82], [0.0, 3.31, 12.18], [-1.66, 1.69, 14.51], [-0.02, 3.21, 16.59], [2.45, 2.46, 30.92], [1.73, 3.94, 29.97], [0.22, 0.23, 29.12], [0.74, 2.95, 28.72], [1.24, 1.25, 27.82], [-0.47, 1.74, 26.94], [2.28, 2.29, 26.55], [1.79, 4.0, 25.67], [0.19, 0.21, 24.79], [0.75, 2.96, 24.39], [1.24, 1.25, 23.52], [-0.47, 1.74, 22.64], [2.28, 2.29, 22.26], [1.79, 4.01, 21.38], [0.17, 0.18, 20.45], [0.76, 3.01, 20.08], [1.29, 1.3, 19.26], [-0.41, 1.69, 18.12], [0.25, 4.67, 30.92], [-0.47, 6.15, 29.97], [-1.98, 2.43, 29.12], [-1.47, 5.16, 28.72], [-0.97, 3.46, 27.82], [-2.68, 3.95, 26.94], [0.08, 4.5, 26.55], [-0.42, 6.21, 25.67], [-2.01, 2.42, 24.79], [-1.46, 5.17, 24.39], [-0.97, 3.45, 23.53], [-2.68, 3.95, 22.64], [0.07, 4.49, 22.27], [-0.42, 6.21, 21.39], [-2.05, 2.39, 20.49], [-1.45, 5.18, 20.1], [-0.97, 3.41, 19.26], [-2.68, 3.94, 18.29], [-1.95, 6.87, 30.92], [-2.68, 8.35, 29.97], [-4.19, 4.64, 29.12], [-3.67, 7.36, 28.72], [-3.17, 5.66, 27.82], [-4.88, 6.15, 26.94], [-2.13, 6.7, 26.55], [-2.62, 8.41, 25.67], [-4.22, 4.62, 24.79], [-3.66, 7.37, 24.39], [-3.17, 5.66, 23.53], [-4.89, 6.16, 22.64], [-2.14, 6.7, 22.27], [-2.62, 8.42, 21.38], [-4.24, 4.58, 20.49], [-3.62, 7.39, 20.07], [-3.22, 5.66, 19.26], [-4.94, 6.22, 18.12]], "largest_force_eV_per_A": 0.031}, "notes_on_the_results": {"warnings": ["The interface has rearranged, moving an atom of In in In by 1.4 Å. The work includes that, and another search could end elsewhere."]}, "run_times": ["structure search with the learned potential PET-MAD and D3 (74 atoms): 151 s on 16 vCPUs (AMD EPYC).", "r²SCAN+rVV10 relaxation of a slab in our DFT code, 3 runs (20 to 74 atoms): 13 to 134 s each on 16 vCPUs (AMD EPYC).", "r²SCAN+rVV10 single point of a slab in our DFT code, 3 runs (20 to 74 atoms): 38 to 107 s each on 16 vCPUs (AMD EPYC, Intel Xeon)."]}